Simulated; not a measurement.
{"formula": "Ag2WO4", "space_group": "Fd-3m", "property": "relaxed structure and ground state", "method": {"name": "BLYP", "program": "dft", "in_general": "The crystal is relaxed with density functional theory in a plane-wave PAW code, using BLYP, a GGA functional, with spin. DFT starts from a learned potential's guess (PET-MAD or PET-OMat) where that lies near the starting structure, and from the starting structure too where the guess goes far. A few collinear magnetic orders are tried wherever a moment survives, and the relaxation keeps the starting symmetry unless such an order lowers it. All this is at 0 K, for perfectly ordered crystals, without zero-point energy, spin–orbit coupling, a Hubbard U or long-range dispersion forces."}, "values": {"volume_Å3_per_atom": 15.97, "density_g_per_cm3": 6.88, "formation_energy_eV_per_atom": -1.414, "band_gap_eV": 1.7, "least_direct_gap_eV": 1.7, "magnetic_order": "none"}, "structure": {"origin_choice": 2, "cell": {"a": 9.635}, "sites": [["Ag", "16c", 0, 0, 0], ["W", "8b", 0.375, 0.375, 0.375], ["O", "32e", 0.2665, 0.2665, 0.2665]], "relaxed_in": "BLYP", "starting_structure": "a calculated one from the Open Quantum Materials Database", "before_relaxation": {"space_group": "Fd-3m", "origin_choice": 2, "cell": {"a": 9.34}, "sites": [["Ag", "16c", 0, 0, 0], ["W", "8b", 0.375, 0.375, 0.375], ["O", "32e", 0.2635, 0.2635, 0.2635]]}}, "notes_on_the_results": {"notes": ["Relaxed Ag₂WO₄: space group Fd-3m, 14 atoms in the primitive cell, 15.97 Å³ per atom, 6.88 g/cm³", "Neighbours: Ag has 6 O at 2.58 Å [AgO₆ octahedron, angles 83 to 97°]. W has 4 O at 1.81 Å [WO₄ tetrahedron]. O has 1 W at 1.81 Å and 3 Ag at 2.58 Å. The shortest Ag–Ag distance is 3.41 Å and Ag–W 3.99 Å.", "Formation energy: −1.414 eV per atom, from fcc Ag (space group Fm-3m), bcc W (space group Im-3m) and O₂ molecules.", "Magnetism: no moments survive from a start with parallel spins.", "Band gap (BLYP): 1.70 eV, direct, at Γ."]}, "run_times": {"this_calculation": ["The learned potential PET-MAD, first guess at the structure, which DFT may not use (14 atoms): 17 s on 4 vCPUs (AMD EPYC).", "BLYP single point (14 atoms, 4×4×4 k-mesh, spin-polarised): 12 s on 4 vCPUs (AMD EPYC).", "BLYP relaxation, 3 runs (14 atoms): from 6 s (4×4×4 k-mesh, 2 steps) to 9 s (4×4×4 k-mesh, 6 steps) on 4 vCPUs (AMD EPYC), summing to 23 s.", "BLYP single point with band energies, 2 runs (14 atoms, 4×4×4 k-mesh): 5 s (bands at 2 k-points) and 6 s (bands at 20 k-points) on 4 vCPUs (AMD EPYC).", "Together these used 4.2 vCPU-minutes."]}}